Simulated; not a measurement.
{"formula": "Pt5Ag3", "space_group": "C2/m", "property": "plasma frequency and Fermi velocity", "method": {"name": "r²SCAN", "program": "The DFT code and BoltzTraP2 26.3.1", "known_error": "In our tests on 28 metals, its plasma frequencies missed the measured ones by 13% in the median and were mostly too high, most of all in the magnets Fe and FeSn, at 1.7 and 2.6 times the measured."}, "notes": ["BoltzTraP2 interpolated the bands from 3494 irreducible k-points. The sums over the Fermi surface are at 300 K, without spin–orbit coupling. The plasma frequency is Drude's, unscreened. All electrons are taken to have one mean free path λ, which isn't calculated. Correlations that make electrons heavier are left out."], "structure": {"cell": {"a": 12.23, "b": 2.779, "c": 9.41, "beta": 127.3}, "sites": [["Pt", "2a", 0, 0, 0], ["Pt", "4i", 0.2497, 0, 0.7614], ["Pt", "4i", 0.3787, 0, 0.1264], ["Ag", "2d", 0, 0.5, 0.5], ["Ag", "4i", 0.1287, 0, 0.3754]], "relaxed_in": "r²SCAN", "starting_structure": "a calculated one from the Alexandria database"}, "values": {"plasma_frequency_eV": 4.87, "rms_fermi_velocity_1e5_m_per_s": 4.04, "resistivity_times_mean_free_path_1e-16_ohm_m2": 9.89, "lowest_plasma_frequency_eV": 3.71, "highest_plasma_frequency_eV": 6.16, "resistivity_times_mean_free_path_along_best_axis_1e-16_ohm_m2": 6.31, "resistivity_times_mean_free_path_along_worst_axis_1e-16_ohm_m2": 16.7}, "ground_state": {"method": "r²SCAN", "program": "dft", "energy_above_hull_meV_per_atom": 54, "magnetic_order": "none"}, "notes_on_the_results": {"notes": ["The plasma frequency is 6.16 eV along b, 4.42 at 13° from a and 3.71 at 13° from the normal to the ab plane, with a root mean square of 4.87. On their own k-mesh, these sums have 0.88 states per eV and atom at the Fermi level.", "The resistivity times λ is 6.31 × 10⁻¹⁶ Ω m² along b, 11.7 at 7° from a and 16.7 at 7° from the normal to the ab plane, with a harmonic mean of 9.89.", "The remaining notes are on the crystal's structure and ground state.", "Another structure of this formula, one from Alexandria in space group Amm2, lies 28 meV per atom below the crystal."]}, "run_times": {"this_property": ["r²SCAN single point with band energies, 11 runs (8 atoms, 400 k-points): from 6 s (bands at 169 k-points) to 34 s (bands at 874 k-points) on 16 vCPUs, summing to 3.3 min.", "BoltzTraP2, band interpolation and Boltzmann transport, 3 runs (8 atoms, 11 bands): from 16 s (169 irreducible k-points) to 27 s (1,224 irreducible k-points) on 4 vCPUs (AMD EPYC), summing to 60 s.", "BoltzTraP2, band interpolation and Boltzmann transport (8 atoms, 11 bands, 3,494 irreducible k-points): 33 s on 32 vCPUs (AMD EPYC).", "Together these used 74 vCPU-minutes."]}}